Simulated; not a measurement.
{"formula": "KBaGaF6", "space_group": "P312", "property": "refractive index and optical absorption", "method": {"name": "r²SCAN by independent particles, moved to HSE06's gap, without excitons, local fields, phonons or spin–orbit coupling", "program": "dft", "known_error": "In our tests on 54 crystals with direct gaps over 1.2 eV, it missed the refractive index measured below the gap by 3% on average, while Abbe numbers were about a quarter too high, and absorption near the edge was often only half the measured."}, "notes": ["The onsets rest on HSE06's gap, which is too narrow in such halides, and leave out excitons, which lower a real edge and so take back part of that error. In our tests on five, that gap lay from 1.5 eV under the measured edge of absorption to 0.3 above it.", "The remaining notes are on the crystal's structure and ground state.", "The gap of a halide in r²SCAN is typically 25 to 35% too narrow, by our tests."], "values": {"refractive_index_at_long_wavelengths": 1.42, "electronic_permittivity": 2.01, "refractive_index_at_589_nm": 1.42, "refractive_index_at_589_nm_by_polarisation": {"across c": 1.43, "along c": 1.42}, "birefringence_at_long_wavelengths": 0.008, "birefringence_at_589_nm": 0.008, "abbe_number": 96, "onset_of_direct_absorption_at_1_per_μm_eV": 8.56, "onset_above_band_gap_eV": 0.39, "onset_of_direct_absorption_at_10_per_μm_eV": 9.16, "direct_absorption_at_589_nm_per_μm": 0, "efficiency_of_an_ideal_solar_cell_0.5_μm_thick_by_direct_absorption_percent": 0.0}, "structure": {"cell": {"a": 5.949, "c": 5.185}, "sites": [["K", "1a", 0, 0, 0], ["Ba", "1d", "1/3", "2/3", 0.5], ["Ga", "1e", "2/3", "1/3", 0], ["F", "6l", 0.413, 0.0631, 0.7887]], "relaxed_in": "r²SCAN", "starting_structure": "a calculated one from the Alexandria database"}, "ground_state": {"method": "r²SCAN", "program": "dft", "energy_above_hull_meV_per_atom": 72, "magnetic_order": "none"}, "notes_on_the_results": {"notes": ["Every transition is moved up by 1.39 eV, which makes the least direct gap 8.17 eV, as in HSE06. That is also its band gap.", "The transition across r²SCAN's least direct gap, at Γ, is weak: its Kane energy 2|p|²/m is 0.12 eV, as a mean over polarisations (0.00 across c and 0.36 along c). The first transition at that point whose mean Kane energy is 1 eV or more lies 0.36 eV higher.", "Direct absorption that is under 1 per μm, but can still matter in a thick piece, begins at the least direct gap of 8.17 eV.", "Some polarisation reaches 1 per μm at 8.50 eV, and at 8.67 eV all of them do, a spread of 0.17 eV. By axis, it is first reached at 8.67 eV across c and 8.50 eV along c.", "Up to 15 eV, the mean ε₂, smoothed by 0.1 eV, has peaks of 1.8 at 10.8 eV, 1.7 at 12.6 eV, 1.6 at 13.2 eV and 1.4 at 13.9 eV."]}, "run_times": {"this_property": ["HSE06 single point (9 atoms, 4×4×4 k-mesh): 9 s on 16 vCPUs (Intel Xeon).", "r²SCAN single point with independent-particle optics (9 atoms, 150 k-points, 79 bands, k·p interpolation between the k-points): 53 s on 4 vCPUs (Intel Xeon).", "r²SCAN single point with independent-particle optics (9 atoms, 150 k-points, 1 k-point for the optics, 29 empty bands): 16 s on 4 vCPUs (Intel Xeon).", "Together these used 7.0 vCPU-minutes."]}}